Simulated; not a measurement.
{"formula": "Mn3B7O13Cl", "space_group": "F-43c", "property": "altermagnetism and spin splitting", "method": {"name": "r²SCAN+U (U = 1.7 eV on Mn)", "program": "dft", "known_error": "Its classing of a given order agreed with a second analysis for all 137 antiferromagnets in our tests, and r²SCAN overstated the largest splitting by 40% in the one metal that we set against photoemission (Yang et al., arXiv:2405.12575)."}, "notes": ["In the calculated order, spins are opposed in half of the Mn–Mn pairs at 4.33 Å and in all at 6.13 Å. The real crystal's pattern can be another.", "The remaining notes are on the crystal's structure and ground state.", "In our tests on oxides of divalent Mn or Ni, the gap in r²SCAN with a U was mostly too narrow, by up to 1.8 eV.", "r²SCAN+U can choose the wrong magnetic order, or give one to a crystal that really has none."], "caution": "The crystal's structure or ground state is in some doubt; see the notes after the results.", "structure": {"cell": {"a": 12.251}, "sites": [["Mn", "24c", 0, 0.25, 0.25], ["B", "24d", 0.25, 0, 0], ["B", "32e", 0.0797, 0.0797, 0.0797], ["O", "8a", 0, 0, 0], ["O", "96h", 0.0218, 0.0945, 0.18], ["Cl", "8b", 0.25, 0.25, 0.25]], "relaxed_in": "r²SCAN+U (U = 1.7 eV on Mn)", "starting_structure": "a calculated one from the Materials Cloud three-dimensional crystals database, as copied in the data set Massive Atomic Diversity"}, "values": {"is_altermagnet": true, "largest_spin_moment_within_a_sphere_μB": 4.21, "wave_type": "g", "mean_splitting_in_the_top_1_eV_of_filled_states_eV": 0.002, "mean_splitting_in_the_bottom_1_eV_of_empty_states_eV": 0.0, "largest_splitting_in_those_filled_states_eV": 0.007, "is_clearly_below_other_sorts_of_order": true, "best_other_order_less_best_altermagnet_meV_per_magnetic_atom": 1.6}, "ground_state": {"method": "r²SCAN+U", "program": "dft", "energy_above_hull_meV_per_atom": 14, "magnetic_order": "antiferromagnetic"}, "notes_on_the_results": {"notes": ["It is an altermagnet, of g-wave type. No translation or inversion takes one spin's atoms to the other's, but a glide reflection does. So the two spins' bands are split, with a sign that changes across four surfaces through Γ. Of the orders that were searched, the best that isn't an altermagnet lies 1.6 meV per Mn higher. An order that alternates from cell to cell is no altermagnet. For each of the 3 distinct ways to double the cell, the one that is most like this order was also run, with no atom moved from this order's own relaxed structure. The lowest of those, which alternates across the (100) planes, lies 1.6 meV per Mn higher. The energy that is given for the best other order counts the lowest of the doubled cells too.", "The splittings leave out spin–orbit coupling, and are between each band and the same band of the other spin at its k-point. A mean splitting is over a mesh of 251 k-points that is skewed to keep off the planes where symmetry allows no splitting. The largest splitting found in the top 1 eV of the filled states is 0.007 eV, between −0.06 and −0.05 eV from the valence top, at a point near k = (0.6, 0.2, 0.2). Bands are paired in order of energy, which understates a splitting where they cross. Here k is in the reciprocal axes of the conventional cell.", "The remaining notes are on the crystal's structure and ground state.", "The crystal lies 14 meV per atom above another structure of this formula, one from the Materials Project in space group Pca2_1.", "In rougher runs, whose k-points may differ, another magnetic order lies only 1.6 meV per Mn above the one that is given, and has a gap in r²SCAN+U that is about 0.4 eV narrower."]}, "run_times": {"this_property": ["r²SCAN+U single point with band energies (48 atoms, 5×5×5 k-mesh, bands at 125 k-points, spin-polarised): 2.7 min on 16 vCPUs (AMD EPYC).", "r²SCAN+U single point, 4 runs (spin-polarised): from 27 s (48 atoms, 4×4×4 k-mesh) to 2.3 min (96 atoms, 32 k-points) on 16 vCPUs (AMD EPYC), summing to 6.0 min.", "Together these used 2.3 vCPU-hours."]}}